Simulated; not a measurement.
{"material": "amorphous SiO₂/largely crystalline HfO₂ with an oxide layer of 50% Ba and 50% Th", "family": "dipole layers between amorphous silica and largely crystalline hafnia", "design": {"dopant": "Ba", "codopant": "Th", "share": 50}, "added_cations_1e14_per_cm2": {"Ba": 3.63, "Th": 3.63}, "method": "Learned potentials made this structure. NEP89 quenched the two films, and PET-MAD relaxed them, and then, with every mass set to 25 u, melted the middle of the stack at 5000 K, held it at 3200 K for 4.5 ps, cooled it to 1400 K in 9 ps and then to 100 K, and relaxed it. r²SCAN at 500 eV (PAW, Γ point, dipole correction) then relaxed it for up to 12 steps, towards 0.12 eV/Å. Atoms tagged 0 stayed where the potentials put them, and those tagged 2 moved as one body. The undoped stacks' and crystalline oxides' values were calculated beforehand in the DFT code, with the same PAW files. A threshold shift is the vacuum step of a blank, which is the same stack with a layer of HfO₂, less this stack's.", "check_against_measurements": "This method missed its check: for six elements, differences between mean shifts were 0.32 V off, where 0.25 was allowed and predicting no change gives 0.44. That supports a large change's direction, and not its size. The other quantities are unchecked. No measured shift was compared for Ba. No measured shift was compared for Th.", "limits": "There is no silicon channel, gate metal or fixed charge, and the layer was put at the interface by hand. The potentials have no explicit long-range electrostatics. PET-MAD's energies favour large dipoles more than r²SCAN's do, so it probably exaggerates differences between layers. The slab's free faces can set its gap. The melt's height is fixed by an assumed volume for each oxide, which the added thickness mostly repeats.", "note": "This is one small glass. Its step scatters from glass to glass by 0.6 to 1.2 V, depending on the layer, so only the mean of many is a prediction. A state's shares are as the DFT code divides it among the atoms, and another division would give other shares.", "zero_of_the_shifts": "The blank only adds HfO₂ to HfO₂, which should shift nothing, yet its vacuum step lies 0.26 ± 0.05 V from that of the stack with no layer, for an unknown cause. So the zero of these shifts is unsure by about that much, and those from the blank were mostly more negative than the measured ones.", "threshold_shift_of_all_cells_V": {"mean": -1.018, "standard_error": 0.074, "cells": 128, "mean_from_the_stack_with_no_layer": -0.753}, "r2SCAN": {"vacuum_step_hafnia_less_silica_eV": 0.493, "slab_gap_eV": 3.254, "highest_filled_state_shares": {"Si": 0.0, "O": 0.95, "Hf": 0.03, "Ba": 0.01, "Th": 0.01}, "lowest_empty_state_shares": {"Si": 0.15, "O": 0.51, "Hf": 0.0, "Ba": 0.01, "Th": 0.33}, "threshold_shift_V": -2.895, "largest_force_left_eV_per_angstrom": 0.119, "dopants": {"Ba": {"effective_coordination_number": 5.29, "oxygen_bond_angstrom": 2.719, "share_of_its_oxygens_on_Si": 0.6, "share_of_its_oxygens_on_Hf": 0.3}, "Th": {"effective_coordination_number": 5.22, "oxygen_bond_angstrom": 2.289, "share_of_its_oxygens_on_Si": 0.42, "share_of_its_oxygens_on_Hf": 0.47}}, "Si_O_Si_bridges": 42, "oxygens_on_one_Si": 12, "O_O_bonds": 0}, "structure_from_the_learned_potentials": {"cell_angstrom": [10.5, 10.5, 30.0], "elements": "Si O O O O O Si Si Si O O Si O O O O Si O Si O O Si Si O O O Si O O Si O O Si Si O Si O Si O O Si Si Si O O O O O Si O O O O O O O O O Si O O O Si O Si O Si O O O Si O Hf Hf Hf O O O O O O O O O O O O Hf Hf Hf O O Hf Hf Hf O Hf Hf O Hf Hf O O O O O Hf O O O Hf Hf O Hf O O O Hf O Hf O O O O O O O O Hf O O O O O O Hf Hf Hf O Hf O O O O O O O O O O Ba Th Th O O Th Ba O Th Ba O O O Ba", "tags": "11100010111010010101100000010100011110001100100101010010101101101001010122221122211221111112112221212121112211112111221221111222221221212221112211111111111111111111", "positions_angstrom": [[2.6, 9.192, 12.75], [8.922, 4.89, 9.988], [5.064, 9.613, 10.394], [1.648, 9.165, 5.82], [3.771, 7.743, 5.442], [7.476, 1.032, 6.083], [2.957, 1.849, 12.282], [8.667, 5.42, 8.496], [8.319, 3.992, 11.227], [1.446, 4.528, 14.998], [6.662, 3.672, 10.953], [5.131, 8.196, 6.229], [7.107, 7.509, 14.339], [7.151, 5.95, 8.376], [3.136, 3.356, 7.385], [6.423, 7.608, 11.333], [9.757, 3.975, 6.473], [9.085, 7.431, 10.267], [4.71, 3.02, 7.357], [4.253, 2.205, 11.329], [2.057, 4.451, 9.455], [0.182, 9.459, 6.436], [2.316, 7.725, 6.138], [6.136, 0.165, 8.105], [9.752, 8.157, 6.098], [8.655, 4.036, 7.662], [6.038, 0.501, 6.545], [3.056, 0.286, 12.775], [9.465, 2.635, 5.668], [2.613, 5.439, 10.681], [4.958, 1.707, 6.419], [1.26, 6.576, 5.719], [10.224, 6.617, 6.283], [5.348, 8.806, 11.794], [1.48, 2.088, 11.619], [5.58, 2.549, 10.441], [4.008, 4.268, 15.486], [5.891, 5.716, 7.387], [1.317, 1.88, 8.686], [0.708, 3.971, 7.19], [6.334, 10.368, 9.668], [2.689, 3.488, 14.995], [0.189, 0.71, 8.845], [9.818, 6.382, 7.855], [6.197, 9.642, 12.907], [0.458, 9.828, 8.012], [9.933, 0.17, 5.72], [6.537, 1.246, 10.443], [9.016, 1.282, 6.436], [1.207, 6.063, 11.26], [6.062, 6.858, 6.213], [10.388, 0.44, 10.402], [9.345, 1.273, 8.057], [4.539, 5.926, 8.278], [3.121, 7.038, 10.001], [2.402, 7.455, 7.748], [1.634, 9.036, 11.437], [9.585, 5.311, 5.545], [10.405, 1.551, 11.746], [3.779, 4.957, 11.579], [4.741, 8.423, 7.8], [3.976, 8.305, 12.442], [7.497, 8.911, 13.674], [5.104, 2.772, 8.901], [7.927, 8.246, 10.989], [5.697, 9.625, 5.722], [1.774, 3.389, 8.256], [9.299, 2.677, 11.273], [5.662, 4.224, 6.787], [9.68, 1.397, 16.983], [3.788, 7.325, 8.555], [7.636, 9.461, 9.941], [4.468, 4.589, 24.118], [7.968, 9.842, 24.137], [6.217, 1.925, 23.022], [7.968, 0.81, 22.744], [2.699, 7.462, 20.918], [7.97, 10.032, 18.673], [6.219, 8.548, 24.506], [4.468, 3.336, 22.534], [7.971, 8.591, 22.551], [6.006, 6.035, 17.127], [4.473, 2.29, 18.808], [6.215, 5.737, 24.551], [6.214, 0.491, 24.558], [4.365, 4.912, 18.874], [6.137, 2.172, 20.817], [2.765, 6.173, 19.368], [4.532, 8.867, 20.419], [6.168, 6.099, 19.191], [6.272, 9.955, 20.55], [4.468, 0.809, 22.736], [9.877, 6.269, 18.927], [0.938, 3.577, 20.429], [4.467, 9.844, 24.133], [0.967, 0.81, 22.737], [0.967, 4.591, 24.124], [7.869, 3.55, 20.397], [4.47, 8.589, 22.55], [6.266, 0.926, 19.031], [7.966, 4.589, 24.122], [9.627, 4.691, 20.212], [2.717, 0.494, 24.554], [8.032, 2.031, 19.129], [2.745, 9.982, 20.68], [2.703, 4.728, 20.792], [2.719, 7.179, 23.031], [9.714, 3.297, 24.497], [9.83, 2.193, 20.866], [1.199, 4.924, 18.771], [4.467, 3.563, 20.455], [0.975, 8.852, 20.391], [9.72, 8.55, 24.507], [8.0, 8.772, 20.37], [6.145, 4.748, 20.796], [6.497, 1.459, 17.018], [7.968, 6.065, 22.738], [9.717, 1.928, 23.026], [4.433, 7.452, 18.972], [9.719, 7.18, 23.032], [2.719, 5.738, 24.552], [1.102, 10.257, 18.733], [9.739, 9.956, 20.528], [9.775, 7.464, 20.836], [2.722, 2.175, 20.843], [2.719, 3.298, 24.489], [0.963, 3.337, 22.54], [9.718, 0.493, 24.558], [2.718, 1.926, 23.02], [7.967, 3.338, 22.537], [9.77, 5.695, 17.064], [9.717, 5.738, 24.552], [0.969, 6.062, 22.738], [1.071, 7.469, 18.873], [0.968, 8.588, 22.55], [9.723, 0.905, 19.052], [0.967, 9.844, 24.133], [6.218, 7.18, 23.03], [6.216, 3.296, 24.491], [2.767, 0.895, 19.243], [2.177, 2.333, 16.056], [7.296, 4.434, 18.64], [4.469, 6.062, 22.733], [2.718, 8.55, 24.504], [7.979, 7.257, 18.919], [6.233, 7.47, 20.865], [4.448, 10.248, 18.783], [6.624, 3.33, 14.979], [1.886, 8.72, 14.07], [3.07, 2.78, 13.584], [9.936, 5.928, 14.088], [5.631, 3.795, 16.925], [8.086, 1.729, 15.2], [10.06, 1.017, 13.207], [9.392, 3.441, 15.205], [0.711, 7.795, 10.051], [5.699, 5.255, 13.283], [8.291, 4.846, 12.56], [0.3, 3.626, 16.845], [0.945, 0.043, 15.402], [8.566, 8.677, 12.428], [0.996, 2.275, 18.868], [8.028, 9.922, 14.813], [6.669, 8.438, 16.735]]}, "structure_after_r2SCAN": {"cell_angstrom": [10.5, 10.5, 30.0], "elements": "Si O O O O O Si Si Si O O Si O O O O Si O Si O O Si Si O O O Si O O Si O O Si Si O Si O Si O O Si Si Si O O O O O Si O O O O O O O O O Si O O O Si O Si O Si O O O Si O Hf Hf Hf O O O O O O O O O O O O Hf Hf Hf O O Hf Hf Hf O Hf Hf O Hf Hf O O O O O Hf O O O Hf Hf O Hf O O O Hf O Hf O O O O O O O O Hf O O O O O O Hf Hf Hf O Hf O O O O O O O O O O Ba Th Th O O Th Ba O Th Ba O O O Ba", "tags": "11100010111010010101100000010100011110001100100101010010101101101001010122221122211221111112112221212121112211112111221221111222221221212221112211111111111111111111", "positions_angstrom": [[2.698, 9.249, 12.75], [9.002, 4.881, 9.955], [5.12, 9.655, 10.387], [1.648, 9.165, 5.82], [3.771, 7.743, 5.442], [7.476, 1.032, 6.083], [3.052, 1.89, 12.242], [8.667, 5.42, 8.496], [8.417, 4.006, 11.21], [1.647, 4.753, 14.888], [6.764, 3.69, 10.903], [5.131, 8.196, 6.229], [7.325, 7.651, 14.254], [7.151, 5.95, 8.376], [3.136, 3.356, 7.385], [6.495, 7.663, 11.312], [9.757, 3.975, 6.473], [9.104, 7.407, 10.229], [4.71, 3.02, 7.357], [4.373, 2.209, 11.33], [2.038, 4.47, 9.441], [0.182, 9.459, 6.436], [2.316, 7.725, 6.138], [6.136, 0.165, 8.105], [9.752, 8.157, 6.098], [8.655, 4.036, 7.662], [6.038, 0.501, 6.545], [3.16, 0.342, 12.784], [9.465, 2.635, 5.668], [2.628, 5.439, 10.675], [4.958, 1.707, 6.419], [1.26, 6.576, 5.719], [10.224, 6.617, 6.283], [5.432, 8.865, 11.788], [1.606, 2.083, 11.5], [5.668, 2.573, 10.42], [4.256, 4.542, 15.16], [5.891, 5.716, 7.387], [1.317, 1.88, 8.686], [0.708, 3.971, 7.19], [6.388, 10.392, 9.654], [2.901, 3.733, 14.873], [0.189, 0.71, 8.845], [9.818, 6.382, 7.855], [6.305, 9.735, 12.84], [0.458, 9.828, 8.012], [9.933, 0.17, 5.72], [6.636, 1.275, 10.398], [9.016, 1.282, 6.436], [1.247, 6.094, 11.271], [6.062, 6.858, 6.213], [10.428, 0.43, 10.402], [9.345, 1.273, 8.057], [4.539, 5.926, 8.278], [3.145, 7.049, 10.005], [2.402, 7.455, 7.748], [1.77, 9.1, 11.414], [9.585, 5.311, 5.545], [10.53, 1.583, 11.716], [3.821, 4.934, 11.511], [4.741, 8.423, 7.8], [4.079, 8.358, 12.463], [7.65, 9.068, 13.595], [5.104, 2.772, 8.901], [7.987, 8.289, 10.931], [5.697, 9.625, 5.722], [1.774, 3.389, 8.256], [9.407, 2.694, 11.244], [5.662, 4.224, 6.787], [9.975, 1.618, 16.837], [3.788, 7.325, 8.555], [7.689, 9.463, 9.841], [4.761, 4.892, 23.943], [8.261, 10.145, 23.961], [6.511, 2.228, 22.846], [8.261, 1.113, 22.569], [3.004, 7.771, 20.738], [8.232, 10.286, 18.516], [6.513, 8.85, 24.33], [4.762, 3.639, 22.358], [8.265, 8.894, 22.376], [6.247, 6.282, 16.941], [4.755, 2.558, 18.667], [6.509, 6.04, 24.376], [6.508, 0.794, 24.382], [4.623, 5.183, 18.697], [6.432, 2.467, 20.648], [3.05, 6.461, 19.205], [4.819, 9.149, 20.247], [6.454, 6.365, 19.007], [6.55, 10.244, 20.399], [4.761, 1.112, 22.561], [10.169, 6.569, 18.767], [1.23, 3.864, 20.271], [4.761, 10.146, 23.958], [1.261, 1.113, 22.562], [1.261, 4.894, 23.948], [8.14, 3.818, 20.222], [4.763, 8.892, 22.375], [6.557, 1.202, 18.898], [8.26, 4.892, 23.947], [9.885, 4.951, 19.973], [3.011, 0.796, 24.379], [8.333, 2.289, 18.967], [3.042, 10.291, 20.512], [2.989, 5.038, 20.636], [3.013, 7.482, 22.855], [10.008, 3.6, 24.322], [10.12, 2.485, 20.704], [1.483, 5.204, 18.607], [4.752, 3.86, 20.294], [1.274, 9.144, 20.225], [10.014, 8.852, 24.332], [8.274, 9.033, 20.196], [6.433, 5.05, 20.631], [6.746, 1.719, 16.883], [8.262, 6.368, 22.563], [10.01, 2.231, 22.85], [4.736, 7.73, 18.789], [10.013, 7.483, 22.856], [3.013, 6.041, 24.376], [1.398, 10.528, 18.566], [10.024, 10.228, 20.368], [10.064, 7.741, 20.648], [3.006, 2.482, 20.668], [3.012, 3.601, 24.314], [1.256, 3.64, 22.364], [10.012, 0.796, 24.383], [3.011, 2.229, 22.845], [8.261, 3.64, 22.361], [10.038, 5.97, 16.906], [10.011, 6.041, 24.376], [1.263, 6.365, 22.562], [1.37, 7.746, 18.719], [1.262, 8.891, 22.374], [10.01, 1.163, 18.918], [1.261, 10.147, 23.957], [6.512, 7.483, 22.855], [6.51, 3.598, 24.315], [3.06, 1.185, 19.078], [2.517, 2.663, 16.07], [7.466, 4.616, 18.448], [4.762, 6.365, 22.558], [3.011, 8.853, 24.328], [8.253, 7.505, 18.736], [6.52, 7.758, 20.679], [4.738, 10.509, 18.594], [6.848, 3.566, 14.878], [1.974, 8.802, 14.068], [3.081, 2.834, 13.526], [9.936, 6.089, 14.119], [5.807, 4.058, 16.768], [8.313, 1.943, 15.162], [10.266, 1.086, 13.194], [9.64, 3.664, 15.112], [0.744, 7.846, 10.102], [5.843, 5.398, 13.171], [8.388, 4.893, 12.508], [0.548, 3.884, 16.751], [1.308, 0.324, 15.351], [8.679, 8.829, 12.306], [1.269, 2.546, 18.725], [8.129, 10.112, 14.707], [6.688, 8.731, 16.614]]}, "run_times": ["melt and quench of 2 cells with the learned potential PET-MAD, 64 runs (164 atoms): 2,105 to 6,146 s each on 4 vCPUs (AMD EPYC, Intel Xeon).", "r²SCAN relaxation, 128 runs (164 atoms): 163 to 2,644 s each on 16 vCPUs (AMD EPYC, Intel Xeon).", "HSE06 single point, 4 runs (164 atoms): 470 to 730 s each on 16 vCPUs (AMD EPYC, Intel Xeon)."]}